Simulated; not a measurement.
{"formula": "IrSbTe", "space_group": "P2_13", "property": "self-trapping of a carrier as a small polaron", "of": {"carrier": "electron"}, "method": {"name": "r²SCAN supercell at one k-point, searched from several distortions in PBEsol, with the carrier's self-interaction avoided by taking its energy from an orbital of the distorted, neutral cell and its forces from a run with a twentieth of it", "program": "VASP 6.6.1, with our DFT code for the permittivities", "known_error": "In 34 cases in oxides and halides, of which only three were free holes, it agreed with measurement on whether a carrier traps itself."}, "notes": ["A starting distortion around a single atom was calculated for Ir and Sb, and for no other element.", "The values leave out spin–orbit coupling."], "caution": "Some of these results are doubtful; see the notes after them.", "values": {"trapping_energy_eV": 0.0}, "structure": {"cell": {"a": 6.448}, "sites": [["Ir", "4a", 0.0021, 0.0021, 0.0021], ["Sb", "4a", 0.6268, 0.6268, 0.6268], ["Te", "4a", 0.3749, 0.3749, 0.3749]], "relaxed_in": "r²SCAN", "starting_structure": "a calculated one from the Materials Project"}, "ground_state": {"method": "r²SCAN", "program": "our DFT code", "energy_above_hull_meV_per_atom": 0, "magnetic_order": "none"}, "notes_on_the_results": {"notes": ["The supercell has 48 atoms, and its images lie 11.2 Å apart. In that cell, at one mean-value k-point, away from Γ, VASP relaxed four starting distortions with PBEsol, in which none bound the electron, and then the likeliest of them with r²SCAN. In r²SCAN, at that k-point, the undistorted cell's lowest empty orbital is 56% on Ir, 27% on Sb and 17% on Te, counting only what lies within spheres about the atoms, which would miss much of it if it is s-like.", "No self-trapped electron was found. From the likeliest starting structure it spread too far to count as localised in both functionals, even when the forces that it exerts on the atoms were artificially increased. So the trapping energy is given as 0. A large polaron, wider than the cell, isn't ruled out.", "Another form of this crystal is 4 meV per atom lower, so this one may be unstable to a distortion that this supercell can't hold.", "The remaining notes are on the crystal's structure and ground state.", "Without spin–orbit coupling, a narrow gap in r²SCAN of a compound of Sb, Te, Hg or Tl can be too wide as well as too narrow."]}, "run_times": {"this_property": ["Our DFT code, r²SCAN single point (12 atoms, 32 k-points): 9 s on 4 vCPUs (AMD EPYC).", "Our DFT code, r²SCAN DFPT Γ-point phonons, permittivity and Born charges with their ground state (12 atoms, 5×5×5 k-mesh, further k-points of its own for the field's response): 53 s on 16 vCPUs (AMD EPYC)."]}}